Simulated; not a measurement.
{"formula": "K4Ru(NO2)6", "space_group": "R-3", "property": "Bader charges", "method": {"name": "r²SCAN, with Bader's analysis of the density", "program": "our DFT code", "known_error": "In our tests on over 100 crystals, our DFT code's and VASP's mean charges of an element differed by 0.01 e in the median, and by about 0.3 e at most, in perchlorates, where our DFT code's match a calculation with all the electrons."}, "notes": ["A Bader charge is not an oxidation state: in a salt it's usually smaller, and in an alloy it also counts how the atoms share the space.", "Our own script averages the atoms' charges, and gives any maximum of the density on a bond between two like atoms of a non-metal or metalloid to those atoms.", "The remaining notes are on the crystal's structure and ground state.", "The gap in r²SCAN is typically 20 to 30% too narrow, by our tests."], "structure": {"cell": {"a": 7.41, "c": 22.289}, "sites": [["K", "6c", 0, 0, 0.1908], ["K", "6c", 0, 0, 0.38], ["Ru", "3a", 0, 0, 0], ["N", "18f", 0.0764, 0.5436, 0.6123], ["O", "18f", 0.0272, 0.7623, 0.7139], ["O", "18f", 0.0218, 0.7501, 0.9028]], "relaxed_in": "r²SCAN", "starting_structure": "a measured one from the Crystallography Open Database"}, "values": {"mean_charges_e": {"K": 0.9, "Ru": 1.3, "N": 0.42, "O": -0.62}, "mean_basin_volumes_Å3": {"K": 19.9, "Ru": 12.4, "N": 7.2, "O": 15.7}}, "ground_state": {"method": "r²SCAN", "program": "our DFT code", "energy_above_hull_meV_per_atom": 97, "magnetic_order": "none"}, "notes_on_the_results": {"notes": ["The basins leave out 9% of the cell, where the density is under 0.001 electrons per bohr³."]}, "run_times": {"this_property": ["Our DFT code, r²SCAN single point with Bader charges (23 atoms, 100 k-points): 10 s on 16 vCPUs (AMD EPYC)."]}}